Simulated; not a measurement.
{"formula": "CaZn3In", "space_group": "Cmme", "property": "relaxed structure and formation energy", "method": {"name": "r²SCAN", "program": "dft", "known_error": "On alloys and other crystals with few anions or none in our tests, it missed measured formation enthalpies by 0.05 eV per atom and volumes by 1.5% on average. Its competing phases and elements may have used any of our builds. Put on one zero, their energies agreed within 0.13 meV per atom in nine of ten, but about one magnetic run in fifty ended in another state."}, "notes": ["A learned potential took the relaxation's first steps, and DFT finished it. No distortion of lower symmetry was looked for, except any that an order of spins or orbitals brings, so the crystal may be unstable against one.", "The hull is built from a list of measured and predicted phases of these elements, in the same method. Most of those were relaxed by a learned potential and then loosely by DFT, which in a few left the potential's cell as it was.", "The states at the Fermi level are averaged over about 0.1 eV.", "A label such as Zn1 counts that element's sites, in the structure's order.", "The formation energy is relative to fcc Ca, hcp Zn and tetragonal In.", "Our list of phases has no other structure of this formula, so none was compared."], "structure": {"cell": {"a": 6.076, "b": 11.122, "c": 6.034}, "sites": [["Ca", "4g", 0, 0.25, 0.2552], ["Zn", "4a", 0.25, 0, 0], ["Zn", "8m", 0, 0.1404, 0.7774], ["In", "4b", 0.25, 0, 0.5]], "relaxed_in": "r²SCAN", "before_relaxation": {"source": "a calculated one from the Alexandria database", "space_group": "Cmme", "cell": {"a": 6.167, "b": 11.317, "c": 6.045}, "sites": [["Ca", "4g", 0, 0.25, 0.2582], ["Zn", "4a", 0.25, 0, 0], ["Zn", "8m", 0, 0.1415, 0.7778], ["In", "4b", 0.25, 0, 0.5]]}}, "values": {"formation_energy_eV_per_atom": -0.294, "energy_above_hull_meV_per_atom": 56, "cohesive_energy_eV_per_atom": 2.07, "band_gap_eV": 0.0, "states_at_fermi_level_per_eV_per_atom": 0.37, "unenhanced_sommerfeld_coefficient_mJ_per_K2_per_mol_of_atoms": 0.87, "density_g_per_cm3": 5.72, "volume_Å3_per_atom": 20.39, "magnetic_order": "none", "dimensions_of_bonding": 3, "is_polar": false, "nearest_neighbours_Å": {"Zn–Zn": 2.44, "Zn–In": 2.75, "Ca–Zn": 3.13}, "neighbours": {"Ca": "12 Zn at 3.13 to 3.52 Å and 4 In at 3.50 Å", "Zn1": "6 Zn (4 at 2.56 and 2 at 3.04 Å), 2 In at 3.02 Å and 4 Ca at 3.52 Å [distorted cuboctahedron]", "Zn2": "3 Zn (1 at 2.44 and 2 at 2.56 Å), 2 In at 2.75 Å and 4 Ca (1 at 3.13, 2 at 3.28 and 1 at 3.38 Å)", "In": "6 Zn (4 at 2.75 and 2 at 3.02 Å), 2 In at 3.04 Å and 4 Ca at 3.50 Å [distorted cuboctahedron]"}, "lowest_mixture_of_other_formulas": [{"formula": "CaZn5", "space_group": "P6/mmm", "share_of_atoms": 0.523, "formation_energy_eV_per_atom": -0.263, "structure_is_from": "the Materials Project"}, {"formula": "CaIn2", "space_group": "P6_3/mmc", "share_of_atoms": 0.3, "formation_energy_eV_per_atom": -0.594, "structure_is_from": "the Materials Project"}, {"formula": "Ca4Zn51", "space_group": "R-3", "share_of_atoms": 0.177, "formation_energy_eV_per_atom": -0.196, "structure_is_from": "the Materials Project"}], "energy_above_that_mixture_meV_per_atom": 56}, "notes_on_the_results": {"notes": ["No lower state came from starting with parallel spins."]}, "run_times": {"relaxation_and_ground_state": ["The learned potential PET-MAD, first guess at the structure, which DFT may not use (10 atoms): 11 s on 4 vCPUs (Intel Xeon).", "r²SCAN single point, 5 runs (10 atoms): from 11 s (180 k-points, light settings) to 20 s (180 k-points, spin-polarised, light settings) on 4 vCPUs (AMD EPYC), summing to 83 s.", "r²SCAN relaxation, 2 runs (10 atoms, 5 steps): 12 s (200 k-points) and 15 s (448 k-points) on 16 vCPUs (AMD EPYC).", "r²SCAN single point with band energies (10 atoms, 240 k-points, bands at 179 k-points): 15 s on 16 vCPUs (AMD EPYC).", "Together these used 17 vCPU-minutes."]}}